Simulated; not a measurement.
{"formula": "Ag2HgI4", "space_group": "I-4", "property": "Seebeck coefficient against doping and temperature", "of": {"carriers": "holes"}, "method": {"name": "Boltzmann equation at a constant relaxation time, on r²SCAN's bands with spin–orbit coupling and without rVV10", "program": "The DFT code and BoltzTraP2 26.3.1", "known_error": "In our only tests with gaps over 1 eV in r²SCAN, on three oxides and TiCoSb, whose gaps reach 2.2 eV, it fell short of all 14 measured coefficients, typically by a third."}, "notes": ["BoltzTraP2 interpolated the bands from 108 k-points that symmetry leaves distinct, and misses further points near the edges by about 1 meV.", "Each mass is that of one parabolic band with as many holes and the same conductivity or Seebeck coefficient.", "The values without an axis are for grains of all orientations side by side.", "While one sign of carrier conducts, the coefficient depends on how the relaxation time changes with energy, and not on its length. The second set of values has scattering in proportion to the density of states, which in doped crystals missed measurements by more, nearly always falling short, and sometimes had the wrong sign.", "The highest power factor is sought among the dopings of 10¹⁷ to 10²¹ per cm³ that give the coefficient the carriers' own sign, and leave the Fermi level within 0.5 eV of the gap.", "Doping only moves the Fermi level in the static crystal's bands, which is crude at 10²¹ per cm³. Phonon drag and polarons are left out, and whether the crystal can be so doped or so heated isn't calculated.", "The remaining notes are on the crystal's structure and ground state.", "r²SCAN+rVV10 puts Cu's and Ag's filled d levels too high, so such a compound's gap is typically 1 to 2 eV too narrow, and can close.", "With spin–orbit coupling a gap in r²SCAN+rVV10 is usually too narrow, so it needn't be nearer the real one than the gap without."], "values": {"net_doping_per_cm3": [1e+18, 1e+19, 1e+20, 1e+21], "seebeck_coefficient_microvolt_per_K": {"300 K": [509, 317, 151, 45], "600 K": [621, 423, 234, 85], "900 K": [678, 480, 286, 115]}, "seebeck_coefficient_with_scattering_by_density_of_states_microvolt_per_K": {"300 K": [403, 219, 94, 18], "600 K": [536, 341, 166, 38], "900 K": [596, 405, 216, 59]}, "seebeck_coefficient_by_axis_microvolt_per_K": {"a": {"300 K": [502, 311, 150, 45], "600 K": [619, 422, 234, 84], "900 K": [676, 479, 285, 113]}, "c": {"300 K": [523, 329, 154, 44], "600 K": [624, 426, 235, 86], "900 K": [680, 482, 288, 118]}}, "conductivity_over_relaxation_time_1e18_per_ohm_m_s": {"300 K": [0.032, 0.32, 3.0, 26], "600 K": [0.029, 0.29, 2.9, 25], "900 K": [0.027, 0.27, 2.7, 23]}, "conductivity_over_relaxation_time_by_axis_1e18_per_ohm_m_s": {"a": {"300 K": [0.033, 0.32, 3.0, 26], "600 K": [0.029, 0.29, 2.8, 25], "900 K": [0.027, 0.27, 2.6, 22]}, "c": {"300 K": [0.031, 0.31, 3.1, 27], "600 K": [0.03, 0.3, 3.0, 26], "900 K": [0.028, 0.28, 2.7, 24]}}, "undoped_seebeck_coefficient_microvolt_per_K": {"900 K": -318}, "undoped_seebeck_coefficient_with_scattering_by_density_of_states_microvolt_per_K": {"900 K": -716}, "undoped_seebeck_coefficient_by_axis_microvolt_per_K": {"a": {"900 K": -350}, "c": {"900 K": -248}}, "undoped_conductivity_over_relaxation_time_1e18_per_ohm_m_s": {"900 K": 0.0011}, "undoped_conductivity_over_relaxation_time_by_axis_1e18_per_ohm_m_s": {"a": {"900 K": 0.0012}, "c": {"900 K": 0.0011}}, "undoped_carriers_of_each_sign_per_cm3": {"900 K": 1.2e+16}, "fermi_level_below_the_valence_band_top_eV": {"300 K": [-0.08, -0.02, 0.07, 0.26], "600 K": [-0.23, -0.11, 0.03, 0.25], "900 K": [-0.4, -0.22, -0.03, 0.22]}, "conductivity_mass_in_electron_masses": {"300 K": [0.88, 0.89, 0.93, 1.1], "600 K": [0.96, 0.96, 0.98, 1.1], "900 K": [1.0, 1.0, 1.1, 1.2]}, "seebeck_mass_in_electron_masses": {"300 K": [1.1, 1.2, 1.3, 1.5], "600 K": [1.3, 1.3, 1.4, 1.5], "900 K": [1.4, 1.4, 1.4, 1.4]}, "highest_power_factor_over_relaxation_time_1e10_W_per_m_K2_s": {"300 K": 7.2, "600 K": 20, "900 K": 33}, "doping_at_that_power_factor_per_cm3": {"300 K": 2e+20, "600 K": 4e+20, "900 K": 6e+20}, "seebeck_coefficient_at_that_power_factor_microvolt_per_K": {"300 K": 119, "600 K": 136, "900 K": 153}, "gap_of_these_bands_eV": 1.34}, "structure": {"cell": {"a": 6.344, "c": 12.636}, "sites": [["Ag", "2a", 0, 0, 0], ["Ag", "2c", 0, 0.5, 0.25], ["Hg", "2b", 0, 0, 0.5], ["I", "8g", 0.23, 0.2703, 0.635]], "relaxed_in": "r²SCAN+rVV10", "starting_structure": "a measured one from the Crystallography Open Database"}, "ground_state": {"method": "r²SCAN+rVV10", "program": "dft", "energy_above_hull_meV_per_atom": 5, "magnetic_order": "none"}, "notes_on_the_results": {"notes": ["The bands have a gap of 1.34 eV, against a gap of 1.58 eV without spin–orbit coupling.", "Within 0.3 eV of their top, the valence bands have maxima at Γ (one valley) and at Γ (one valley, 0.05 eV lower).", "The undoped values hang on the gap, and the coefficient above all on the assumption that electrons and holes have the same relaxation time. At 900 K they hold only for a perfect crystal, since a real one's defects can outnumber so few carriers. At 300 and 600 K the gap is too wide for the sums to give them."]}, "run_times": {"this_property": ["r²SCAN single point, 2 runs (7 atoms): 9 s (36 k-points) and 15 s (144 k-points) on 4 vCPUs (AMD EPYC).", "r²SCAN single point with band energies, 2 runs (7 atoms, 36 k-points): 9 s (bands at 3 k-points) and 19 s (bands at 49 k-points) on 4 vCPUs (AMD EPYC).", "r²SCAN+SOC single point with band energies, 3 runs (7 atoms, 36 k-points): from 17 s (bands at 26 k-points) to 27 s (bands at 65 k-points) on 16 vCPUs (AMD EPYC), summing to 67 s.", "BoltzTraP2, band interpolation and Boltzmann transport (7 atoms, 12 bands, 108 irreducible k-points): 5 s on 4 vCPUs (AMD EPYC).", "BoltzTraP2, band interpolation and search for valleys (7 atoms, 12 bands, 108 irreducible k-points): 3 s on 4 vCPUs (AMD EPYC).", "Together these used 22 vCPU-minutes."]}}